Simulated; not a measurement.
{"formula": "Au6Sn2Si", "space_group": "P2_1/c", "property": "electric field gradients and quadrupole couplings", "method": {"name": "r²SCAN", "program": "dft", "known_error": "These runs use's own PAW data, which differ from the ground state's."}, "notes": ["The gradients are for atoms at rest. Vzz is the tensor's principal value of largest size. A coupling is the size of eQVzz/h, for the isotope's tabulated quadrupole moment Q (Stone, IAEA, INDC(NDS)-0833, 2021). A site's number counts its element's sites in the structure's order.", "Spin–orbit coupling is left out, which can move the gradients at and beside Au and Sn. In our tests it moved some heavy elements' by next to nothing, and Bi's in Bi₂Se₃ by over half."], "caution": "Some of these results are doubtful; see the notes after them.", "structure": {"cell": {"a": 5.153, "b": 7.528, "c": 9.714, "beta": 105.53}, "sites": [["Au", "4e", 0.0272, 0.0726, 0.2493], ["Au", "4e", 0.1206, 0.6753, 0.9967], ["Au", "4e", 0.371, 0.1689, 0.9404], ["Sn", "4e", 0.4624, 0.0843, 0.6721], ["Si", "2a", 0, 0, 0]], "relaxed_in": "r²SCAN", "starting_structure": "a calculated one from the Alexandria database"}, "values": {"sites": {"Au1": {"Vzz_1e21_V_per_m2": -13.2, "asymmetry": 0.63, "Vzz_axis": "towards a neighbouring Si", "isotope": "197Au", "quadrupole_coupling_size_MHz": 175, "highest_NQR_line_MHz": 93.1}, "Au2": {"Vzz_1e21_V_per_m2": 6.64, "asymmetry": 0.94, "Vzz_axis": "at 79° to its shortest bond (to Si)", "isotope": "197Au", "quadrupole_coupling_size_MHz": 87.9, "highest_NQR_line_MHz": 49.9}, "Au3": {"Vzz_1e21_V_per_m2": -8.2, "asymmetry": 0.33, "Vzz_axis": "towards a neighbouring Au", "isotope": "197Au", "quadrupole_coupling_size_MHz": 108, "highest_NQR_line_MHz": 55.2}, "Sn": {"Vzz_1e21_V_per_m2": 6.22, "asymmetry": 0.65}, "Si": {"Vzz_1e21_V_per_m2": 5.11, "asymmetry": 0.1}}}, "ground_state": {"method": "r²SCAN", "program": "dft", "energy_above_hull_meV_per_atom": 95, "magnetic_order": "none"}, "notes_on_the_results": {"notes": ["By Löwdin's projections in the DFT code, Au1's d orbitals hold 9.69 electrons, and dxy + dx²−y² − (dxz + dyz)/2 − dz² is +0.08, with z along the axis of Vzz; Au2's d orbitals hold 9.66 electrons, and dxy + dx²−y² − (dxz + dyz)/2 − dz² is −0.06, with z along the axis of Vzz; Au3's d orbitals hold 9.65 electrons, and dxy + dx²−y² − (dxz + dyz)/2 − dz² is +0.05, with z along the axis of Vzz. These counts move charge from anions to cations, so they compare only between sites with like neighbours, and to about 0.03 electron. A positive imbalance makes Vzz more positive, but uneven p orbitals, which aren't counted, often outweigh it.", "The gradient at Au1, Au2 and Au3 is less sure than the known error says. Those of linear gold(I) were 11 to 38% too small, and those of square-planar gold(III) up to 1.9 mm/s off, most of all where the measured one is near zero.", "At Sn and Si, a coarser mesh of k-points may change the gradient by up to a quarter, or by 0.04 × 10²¹ V/m² where it is small.", "Where the asymmetry is near 1, Vzz's sign and axis say little."]}, "run_times": {"this_property": ["r²SCAN single point with electric field gradients (18 atoms, 588 k-points): 46 s on 16 vCPUs (Intel Xeon).", "r²SCAN single point with electric field gradients on a coarser k-mesh as a check (18 atoms, 240 k-points): 66 s on 4 vCPUs (Intel Xeon).", "r²SCAN single point (18 atoms, 240 k-points): 29 s on 16 vCPUs (AMD EPYC).", "Together these used 24 vCPU-minutes."]}}